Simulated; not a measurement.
{"formula": "Cs2CaCdI6", "space_group": "P-3m1", "property": "Bader charges", "method": {"name": "r²SCAN+rVV10, with Bader's analysis of the density", "program": "our DFT code", "known_error": "In our tests on over 100 crystals, our DFT code's and VASP's mean charges of an element differed by 0.01 e in the median, and by about 0.3 e at most, in perchlorates, where our DFT code's match a calculation with all the electrons."}, "notes": ["A Bader charge is not an oxidation state: in a salt it's usually smaller, and in an alloy it also counts how the atoms share the space.", "Our own script averages the atoms' charges, and gives any maximum of the density on a bond between two like atoms of a non-metal or metalloid to those atoms.", "The values leave out spin–orbit coupling.", "The remaining notes are on the crystal's structure and ground state.", "The gap of a halide in r²SCAN+rVV10 is typically 25 to 35% too narrow, by our tests.", "With spin–orbit coupling a gap in r²SCAN+rVV10 is usually too narrow, so it needn't be nearer the real one than the gap without."], "structure": {"cell": {"a": 8.308, "c": 7.176}, "sites": [["Cs", "2d", "1/3", "2/3", 0.2574], ["Ca", "1a", 0, 0, 0], ["Cd", "1b", 0, 0, 0.5], ["I", "6i", 0.1706, 0.8294, 0.7402]], "relaxed_in": "r²SCAN+rVV10", "starting_structure": "a calculated one from the Alexandria database"}, "values": {"mean_charges_e": {"Cs": 0.86, "Ca": 1.49, "Cd": 0.87, "I": -0.68}, "mean_basin_volumes_Å3": {"Cs": 43.1, "Ca": 13.9, "Cd": 18.4, "I": 51.6}}, "ground_state": {"method": "r²SCAN+rVV10", "program": "our DFT code", "energy_above_hull_meV_per_atom": 7, "magnetic_order": "none"}, "run_times": {"this_property": ["Our DFT code, r²SCAN+rVV10 single point with Bader charges (10 atoms, 150 k-points): 52 s on 4 vCPUs (Intel Xeon)."]}}